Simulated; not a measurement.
{"formula": "BaSe3", "space_group": "P-42_1m", "property": "point defect", "of": {"defect": "Sb on Se's site", "site": ["Se", "2c", 0, 0.5, 0.1713]}, "method": {"name": "r²SCAN+rVV10 supercell at one k-point, searched from several starting structures in PBEsol, corrected for its size, and set against HSE06's band edges", "program": "VASP 6.6.1, with our DFT code for the band edges and the permittivity, and pydefect 0.10.1 for the correction", "known_error": "Twenty-four acceptors' levels were 0.26 eV from measured ones on average, and mostly too deep; formation energies were 0.5 eV off for Schottky and Frenkel pairs, nearly all in halides, and a like calculation of neutral oxygen vacancies was 0.8 eV off."}, "notes": ["Charges from +1 to −1 were calculated, in a supercell of 48 atoms whose images lie 10.3 Å apart. There, at one mean-value k-point, away from Γ, VASP relaxed eleven defect structures with PBEsol, and then, with r²SCAN+rVV10, the best at each charge that the defect held. A relaxation stops, often at its first step in the second functional, once it is predicted to gain under 4 meV more in the first or 8 meV in the second, and that gain is counted. One that runs out of steps may have up to 50 meV left. The size correction (after Kumagai and Oba) uses a static permittivity of 12.3 to 13.9 by axis. Of two sites it is on the one that is lowest at a charge of −1, by 1.34 eV in PBEsol. Its other charges were started only there, and on another site its levels may differ.", "Only the nearest neighbours are listed, so longer bonds may be left out.", "The remaining notes are on the crystal's structure and ground state.", "The gap in r²SCAN+rVV10 is typically 20 to 30% too narrow, by our tests."], "caution": "The crystal's structure or ground state is in some doubt; see the notes after the results.", "structure": {"cell": {"a": 7.297, "c": 4.233}, "sites": [["Ba", "2a", 0, 0, 0], ["Se", "2c", 0, 0.5, 0.1713], ["Se", "4e", 0.1917, 0.6917, 0.4848]], "relaxed_in": "r²SCAN+rVV10", "starting_structure": "a measured one from the Crystallography Open Database"}, "values": {"host_band_gap_eV": 1.91, "stable_charges": [1, 0, -1], "transition_levels": [{"charges": "+1/0", "above_valence_band_eV": 0.51, "below_conduction_band_eV": 1.4}, {"charges": "0/-1", "above_valence_band_eV": 0.89, "below_conduction_band_eV": 1.02}], "formation_energy_with_fermi_level_at_valence_band_top_eV": {"+1": 0.7, "0": 1.21, "-1": 2.11}, "formation_energy_with_fermi_level_in_mid_gap_eV": 1.15, "growth_for_these_energies": {"favours_the_defect": "most", "chemical_potentials_from_elements_at_0_K_eV": {"Sb": -0.83, "Se": -0.14}, "in_equilibrium_with": ["solid Ba₃Sb₂Se₇ from the Materials Project"]}, "unpaired_electrons": {"+1": 0, "0": 1, "-1": 0}, "capture_of_a_carrier": {"charge_before": 0, "captures": "electron", "zero_phonon_line_eV": 1.02, "relaxation_energy_eV": 0.41, "mean_phonon_energy_meV": 14, "huang_rhys_factor": 28.8, "classical_barrier_to_nonradiative_capture_eV": 0.23, "emission_peak_if_radiative_eV": 0.61, "emission_width_at_300_K_eV": 0.35}}, "ground_state": {"method": "r²SCAN+rVV10", "program": "our DFT code", "energy_above_hull_meV_per_atom": 0, "magnetic_order": "none"}, "notes_on_the_results": {"notes": ["Aligned by the mean electrostatic potential, HSE06's valence-band top lies 0.35 eV below r²SCAN+rVV10's, and its conduction-band bottom 0.29 eV above r²SCAN+rVV10's, whose gap is 1.28 eV with the supercell's settings. Unless it is said below, a deep level stays put while those edges move, so its depth changes by that edge's shift.", "At a charge of −1, it has 3 Se at 2.54 to 2.74 Å, where Se had 2 Se at 2.38 Å, and lies 0.3 Å off the site. At a charge of 0, with one unpaired electron and 42% of the atoms' spin on one Sb, it has 2 Se at 2.54 Å, where Se had 2 Se at 2.38 Å. At a charge of +1, it has 3 Se at 2.47 to 2.76 Å, where Se had 2 Se at 2.38 Å, and lies 0.7 Å off the site.", "At a charge of 0 the defect can capture an electron from the conduction-band bottom, which frees 1.02 eV. The atoms then move, by 5.6 amu^½ Å in mass-weighted distance, and give 0.41 eV to phonons, so the emission peaks at 0.61 eV. Of that relaxation, 0.14 eV is the correction for the cell's size, mostly for the ions' polarisation beyond it. The motion and its forces are only those within the cell. By the forces that set off that motion, the phonons' mean energy is 14 meV, and so the Huang–Rhys factor is 29. That makes the band 0.18 eV wide at half its height in the cold, and 0.35 eV at 300 K. The two states' parabolas cross 0.23 eV up, which is the classical barrier to capture without light. Any error in HSE06's gap passes into these energies. Stiff modes rule the phonons' mean energy, so the Huang–Rhys factor is a lower bound. In our tests in GaN, this method's emission peaks were 0.15 to 0.9 eV too low.", "The remaining notes are on the crystal's structure and ground state.", "Learned potentials relaxed some other structures of this formula and put them higher, and DFT didn't calculate them, so one may still be lower."]}, "run_times": {"this_property": ["Our DFT code, r²SCAN single point, 2 runs (8 atoms): 6 s (48 k-points) and 14 s (160 k-points) on 4 vCPUs (Intel Xeon 6975P-C).", "Our DFT code, r²SCAN single point with band energies, 5 runs (8 atoms): from 6 s (48 k-points, bands at 6 k-points) to 34 s (48 k-points, bands at 47 k-points) on 4 vCPUs, summing to 68 s.", "Our DFT code, HSE06 single point with band energies (8 atoms, 64 k-points, bands at 1 k-point): 53 s on 16 vCPUs (AMD EPYC).", "Our DFT code, r²SCAN DFPT Γ-point phonons, permittivity and Born charges with their ground state (8 atoms, 90 k-points, further k-points of its own for the field's response): 52 s on 16 vCPUs (AMD EPYC).", "pydefect, finite-size charge corrections, 42 runs: 2 to 3 s each on 4 vCPUs, summing to 89 s.", "Its runs, timed or not, include those on the perfect crystal, and any on an element, but not those behind its hull of competing phases."]}}